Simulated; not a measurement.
{"formula": "NaPrO2", "space_group": "I4_1/amd", "property": "point defect", "of": {"defect": "interstitial O"}, "method": {"name": "r²SCAN supercell at one k-point, searched from several starting structures in PBEsol, relaxed in VASP, given its energies by single points in our DFT code, corrected for its size, and set against HSE06's band edges", "program": "VASP 6.6.1 for the supercells' structures, with our DFT code for their energies, our DFT code for the band edges and the permittivity, and pydefect 0.10.1 for the correction", "known_error": "This sort of defect wasn't checked systematically, but donors' levels deeper than 0.1 eV were 0.4 eV from measured ones on average, and anion vacancies' 0.6 eV; formation energies were 0.5 eV off for Schottky and Frenkel pairs, nearly all in halides, and a like calculation of neutral oxygen vacancies was 0.8 eV off. All those tests but the oxygen vacancies' had VASP's energies for the supercells, and not our DFT code's. The cells weren't relaxed again in our DFT code, which would usually change the energies only slightly. A capture's relaxation and emission peak are more sensitive to that."}, "notes": ["Charges from +2 to −2 were calculated, in a supercell of 64 atoms whose images lie 9.6 Å apart. There, at one mean-value k-point, away from Γ, VASP relaxed 13 defect structures with PBEsol, and then, with r²SCAN, the best at each charge that the defect held. A relaxation stops, often at its first step in the second functional, once it is predicted to gain under 4 meV more in the first or 8 meV in the second, and that gain is counted. One that runs out of steps may have up to 50 meV left. The size correction (after Kumagai and Oba) uses a static permittivity of 14 to 27 by axis.", "Aligned by the mean electrostatic potential, HSE06's valence-band top lies 0.74 eV below r²SCAN's, and its conduction-band bottom 0.11 eV above r²SCAN's, whose gap is 3.89 eV with the supercell's settings. The 4f electrons of Pr are held in the core, so any band edge, level or trapping that they would bring is left out. Unless it is said below, a deep level stays put while those edges move, so its depth changes by that edge's shift.", "A real Pr ion may take a hole itself, and turn tetravalent, so a state or level that has holes on other atoms may not be real.", "The remaining notes are on the crystal's structure and ground state.", "Pr is calculated as trivalent, with its 4f electrons held in the core, so their moment and levels are left out. Its PAW file is pslibrary's, regenerated with an added f projector that was set by agreement with VASP.", "Pr's filled 4f level can really lie above the anions' bands, and narrow the gap greatly.", "The gap in r²SCAN is usually too narrow, unless a real 4f level lies inside it."], "caution": "Some of these results are doubtful; see the notes after them.", "structure": {"origin_choice": 2, "cell": {"a": 4.784, "c": 11.135}, "sites": [["Na", "4a", 0, 0.75, 0.125], ["Pr", "4b", 0, 0.25, 0.375], ["O", "8e", 0, 0.25, 0.156]], "relaxed_in": "r²SCAN", "starting_structure": "a calculated one from the Materials Project"}, "values": {"host_band_gap_eV": 4.74, "stable_charges": [0, -2], "transition_levels": [{"charges": "0/-2", "above_valence_band_eV": 2.66, "below_conduction_band_eV": 2.08}], "formation_energy_with_fermi_level_at_valence_band_top_eV": {"+2": 1.33, "+1": 1.53, "0": 1.25, "-1": 4.2, "-2": 6.57}, "formation_energy_with_fermi_level_in_mid_gap_eV": 1.25, "growth_for_these_energies": {"favours_the_defect": "most", "chemical_potentials_from_elements_at_0_K_eV": {"O": -1.1}, "in_equilibrium_with": ["O₂ gas at 1000 K and 1 bar"]}, "opposite_growth": {"chemical_potentials_from_elements_at_0_K_eV": {"O": -4.78}, "in_equilibrium_with": ["elemental Na", "solid Pr₂O₃ from the Materials Project"], "adds_to_formation_energy_eV": 3.68}, "capture_of_a_carrier": {"charge_before": -2, "captures": "hole", "zero_phonon_line_eV": 2.37, "relaxation_energy_eV": 1.34, "mean_phonon_energy_meV": null, "huang_rhys_factor": null, "classical_barrier_to_nonradiative_capture_eV": null, "emission_peak_if_radiative_eV": 1.04, "emission_width_at_300_K_eV": 0.65}}, "ground_state": {"method": "r²SCAN", "program": "our DFT code", "energy_above_hull_meV_per_atom": 0, "magnetic_order_without_4f_moments": "none"}, "notes_on_the_results": {"notes": ["The formation energies and levels are from single points in our DFT code with r²SCAN, at the same k-point, on the structures that VASP relaxed: the perfect cell's and the defect's at charges of +2, +1, 0, −1 and −2. The elements' energies are our DFT code's too, as the chemical potentials are. The structures, the spins, the orbitals that decide which states count and the relaxation that follows a capture are VASP's. So are r²SCAN's own gap and band edges above, and the energy by which the perfect crystal traps a carrier, which therefore compares only roughly with the energies here. Our DFT code holds the 4f electrons of Pr in the core too, with an f projector that was set by agreement with VASP.", "The level (0/−2) takes more than one electron at once (negative U), and there the charge −1 lies 0.28 eV higher. No positive state was found to be stable in the gap (though the crossing (+2/0) lies only 0.04 eV inside the valence band).", "At a charge of −2, it has 2 Na at 2.18 Å and 2 Pr at 2.38 Å. At a charge of 0, it has 1 O at 1.48 Å, and one O atom has moved 0.8 Å away from it.", "At a charge of +2 it or the atoms near it can rearrange, but the best such structure that was found misses being stable by 0.08 eV where it comes nearest: it has 2 O at 1.51 Å, and one Na atom has moved 0.9 Å away from it.", "The competing phases have Pr only as trivalent, so a real phase with another valence could raise the defect's least cost. From its element at 0 K, whatever else that would form, it costs 1.10 eV less.", "At a charge of −2 the defect can capture a hole from the valence-band top, which frees 2.37 eV. The atoms then rearrange, by 25.1 amu^½ Å in mass-weighted distance, and give 1.34 eV to phonons, so the emission peaks at 1.04 eV. Of that relaxation, 0.38 eV is the correction for the cell's size, mostly for the ions' polarisation beyond it. The motion and its forces are only those within the cell. An atom moves by 1.5 Å or more, so that distance is too long if a like site lies nearer. By the forces that set off that motion, the phonons' mean energy is 30 meV, and so the Huang–Rhys factor is 44. That makes the band 0.47 eV wide at half its height in the cold, and 0.65 eV at 300 K. The two states' parabolas cross 0.20 eV up, which is the classical barrier to capture without light. Any error in HSE06's gap passes into these energies. This capture is at the level (−1/−2), 2.37 eV above the valence-band top and 2.36 eV below the conduction-band bottom. That isn't among the levels above, since the state at a charge of −1 misses being stable by 0.28 eV where it comes nearest. In that state, with one unpaired electron and 92% of the atoms' spin on two O, it has 1 O at 2.05 Å, 1 Na at 2.09 Å and 3 Pr at 2.42 to 2.48 Å, and one O atom has moved 1.1 Å away from it. One pair of parabolas doesn't describe so long a move, so the phonons' energy, the Huang–Rhys factor and the barrier can't be trusted. The hole is taken from its band's edge, though by this method it first traps itself in this crystal, by 0.35 eV, which would lower the zero-phonon line by as much. In our tests in GaN, this method's emission peaks were 0.15 to 0.9 eV too low.", "O₂ is taken as no richer than at 1000 K and 1 bar, and all else is at 0 K. With the Fermi level less than 1.45 eV below the conduction-band bottom its energy is below zero, so it would form until it had pushed the Fermi level back.", "At a charge of +1, where it isn't stable, the last carriers may be the band's own, which only so small a cell holds near the defect. Each charge's spin was chosen at a k-point that splits degenerate levels, and in PBEsol unless another came close there, so a higher one may be the true one. Only its likeliest places were calculated, so a lower one may have been missed. Only the nearest neighbours are listed, so longer bonds may be left out. HSE06 often makes so wide a gap too narrow, by a few tenths of an eV or, in the widest, by over 2 eV, so levels may lie further from one edge or both than is given, and one just inside the true gap may be missed. The edges' error also passes into the formation energies of charged states, and of those with a shallow or localised carrier.", "The remaining notes are on the crystal's structure and ground state.", "Learned potentials relaxed some other structures of this formula and put them higher, and DFT didn't calculate them, so one may still be lower."]}, "run_times": {"this_property": ["Our DFT code, r²SCAN single point (8 atoms, 75 k-points): 6 s on 4 vCPUs (Intel Xeon).", "Our DFT code, HSE06 single point with band energies (8 atoms, 75 k-points, bands at 2 k-points): 24 s on 16 vCPUs (AMD EPYC).", "Our DFT code, r²SCAN single point with band energies (8 atoms, 147 k-points, bands at 4 k-points): 8 s on 4 vCPUs (Intel Xeon).", "Our DFT code, r²SCAN DFPT Γ-point phonons, permittivity and Born charges with their ground state (8 atoms, 75 k-points, 144-point k-mesh for the field's response in a reduced basis, 384-point k-mesh for the sum of the electric susceptibility): 3.3 min on 4 vCPUs (AMD EPYC).", "pydefect, finite-size charge corrections, 15 runs: 2 to 3 s each on 4 vCPUs (Intel Xeon), summing to 38 s.", "Our DFT code, r²SCAN single point, 6 runs (1 k-point): from 20 s (65 atoms, charged cell) to 60 s (64 atoms) on 16 vCPUs (Intel Xeon), summing to 3.4 min.", "Its runs, timed or not, include those on the perfect crystal, and any on an element, but not those behind its hull of competing phases."]}}